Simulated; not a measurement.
{"formula": "Cu2Mg11O13", "space_group": "C2/m", "property": "lattice thermal conductivity", "of": {"temperature_K": 600}, "method": {"name": "the phonons' Boltzmann equation with three-phonon, four-phonon and isotope scattering but none by spins, and wave-like tunnelling between branches, on forces from r²SCAN", "program": "The DFT code, phono3py 4.13 and FourPhonon 1.3, with our own scripts for the force constants", "known_error": "In our test of r²SCAN near 300 K on 44 crystals that are bonded in three dimensions, it lay typically 13% above single crystals' measured values and 50% above polycrystals', and one in ten was off by a factor of 2. None of those was a metal or a magnet, or held hydrogen."}, "notes": ["The crystal is taken as perfectly ordered, and any mixing of its elements on one kind of site, as in a solid solution, would usually lower the conductivity, and greatly if their masses differ widely.", "The conductivity is a mean over directions, for the perfect lattice as it is at 0 K, whether or not that survives to this temperature.", "The force constants were fitted to the forces in 18 randomly displaced supercells, with Born charges found by perturbation theory with PBEsol+U, on the crystal as relaxed in that, with a U of 7 eV on Cu.", "The strongest bonds set the cubic forces' share, which says little of a loosely held atom.", "The carriers' medians are weighted by the heat that each mode carries, and that of the free path needn't be the product of the other two. These medians follow whichever modes still carry the heat, so more scattering can raise them.", "Branches are counted from the lowest at each wavevector.", "The phonons' mesh has 210 wavevectors, and a listed mode's share of the heat is that of all its equivalent wavevectors together. The modes nearest Γ also stand for the longer waves that the mesh misses, so their shares, and those of the lowest frequencies, depend on the mesh. The four-phonon rates are sampled at random, so the lifetime and share of a mode that is scattered mostly that way can be far off.", "Tunnelling between branches is in the conductivity, and is left out of the shares of the heat and of the medians.", "An element's sites are numbered in the order in which the structure lists them.", "The heat capacity and the diffusivity too are the vibrations' alone.", "Wavevectors q are in the reciprocal axes of the conventional cell.", "The remaining notes are on the crystal's structure and ground state.", "r²SCAN can choose the wrong magnetic order, or give one to a crystal that really has none."], "caution": "Some of these results are doubtful; see the notes after them.", "structure": {"cell": {"a": 38.923, "b": 4.165, "c": 3.002, "beta": 91.58}, "sites": [["Cu", "4i", 0.1537, 0, 0.1348], ["Mg", "2a", 0, 0, 0], ["Mg", "4i", 0.0764, 0, 0.0252], ["Mg", "4i", 0.231, 0, 0.2443], ["Mg", "4i", 0.3076, 0, 0.3008], ["Mg", "4i", 0.385, 0, 0.4298], ["Mg", "4i", 0.4617, 0, 0.4871], ["O", "2b", 0, 0.5, 0], ["O", "4i", 0.0382, 0, 0.5135], ["O", "4i", 0.1137, 0, 0.5236], ["O", "4i", 0.1937, 0, 0.7457], ["O", "4i", 0.2692, 0, 0.7585], ["O", "4i", 0.3463, 0, 0.8651], ["O", "4i", 0.4234, 0, 0.9716]], "relaxed_in": "r²SCAN", "starting_structure": "a calculated one from the Materials Project"}, "values": {"conductivity_W_per_m_K": 7.6, "conductivity_by_axis_W_per_m_K": null, "principal_conductivities_W_per_m_K": null, "isotopically_pure_conductivity_W_per_m_K": 7.6, "conductivity_in_100_nm_grains_W_per_m_K": 5.9, "frequency_below_which_heat_is_carried_in_100_nm_grains_cm-1": {"50%": 154, "90%": 391}, "percent_of_heat_by_the_lowest_three_branches_in_100_nm_grains": 33, "lattice_thermal_diffusivity_mm2_per_s": 1.8, "isochoric_heat_capacity_MJ_per_m3_K": 4.1, "heat_carriers": {"median_free_path_nm": 17, "median_speed_km_per_s": 4.4, "median_lifetime_ps": 4.1, "percent_of_heat_capacity_that_carries_half_the_heat": 0.58}, "frequency_below_which_heat_is_carried_cm-1": {"50%": 110, "90%": 347}, "percent_of_heat_by_frequency_cm-1": {"0 to 50": 14, "50 to 100": 32, "100 to 150": 15, "150 to 200": 9, "200 to 250": 8, "250 to 300": 5, "300 to 350": 7, "350 to 400": 3, "400 to 450": 3, "over 450": 4}, "percent_of_heat_by_branch": {"1": 7, "2": 31, "3": 7, "4": 5, "5": 8, "6": 2, "7 to 78": 40}, "modes_that_carry_the_most_heat": [{"branch": 2, "at": "q = (1/3, 0, 0)", "equivalent_wavevectors": 2, "frequency_cm-1": 17, "speed_km_per_s": 5.9, "lifetime_ps": 460, "percent_of_heat": 7.5}, {"branch": 2, "at": "q = (2/3, 0, 0)", "equivalent_wavevectors": 2, "frequency_cm-1": 33, "speed_km_per_s": 5.8, "lifetime_ps": 180, "percent_of_heat": 4.7}, {"branch": 2, "at": "q = (0, 1/5, 0)", "equivalent_wavevectors": 2, "frequency_cm-1": 94, "speed_km_per_s": 5.4, "lifetime_ps": 15, "percent_of_heat": 3.5}, {"branch": 5, "at": "q = (2/3, 0, 0)", "equivalent_wavevectors": 2, "frequency_cm-1": 66, "speed_km_per_s": 5.8, "lifetime_ps": 33, "percent_of_heat": 3.2}, {"branch": 2, "at": "q = (0, 0, 1/7)", "equivalent_wavevectors": 2, "frequency_cm-1": 88, "speed_km_per_s": 5.1, "lifetime_ps": 16, "percent_of_heat": 3.0}, {"branch": 2, "at": "q = (1/3, 0, −1/7)", "equivalent_wavevectors": 2, "frequency_cm-1": 90, "speed_km_per_s": 5.0, "lifetime_ps": 15, "percent_of_heat": 2.8}, {"branch": 2, "at": "q = (1/3, 0, 1/7)", "equivalent_wavevectors": 2, "frequency_cm-1": 88, "speed_km_per_s": 5.0, "lifetime_ps": 15, "percent_of_heat": 2.6}, {"branch": 2, "at": "q = (1/3, 1/5, 0)", "equivalent_wavevectors": 4, "frequency_cm-1": 94, "speed_km_per_s": 5.5, "lifetime_ps": 5.7, "percent_of_heat": 2.3}], "heat_capacity_weighted_anharmonic_linewidth_percent_of_frequency": 3.1, "that_linewidth_without_four_phonon_scattering_percent": 2.0, "cubic_forces_at_classical_thermal_displacements_percent_of_harmonic": 19, "four_phonon_percent_of_heat_carrying_phonons_scattering": 15, "tunnelling_percent_of_conductivity": 19}, "ground_state": {"method": "r²SCAN", "program": "dft", "energy_above_hull_meV_per_atom": 29, "magnetic_order": "antiferromagnetic"}, "notes_on_the_results": {"notes": ["The direction of the lowest principal value lies along b.", "The values by direction aren't settled, since the mesh of phonons is too coarse for them.", "The forces are those of the antiferromagnetic state that was calculated, at 0 K. Its spins then have less symmetry than the crystal, so the fit averages the force constants over their domains, and misses the harmonic forces by 1.0%. Heat that the spins carry is left out, and so is their scattering of phonons. That scattering would lower the lattice's part, above all where the spins are disordered. In our test at 300 K, MnF₂, MnO and MnTe, and NiO and Fe₂O₃ with a U, came out at 0.7 to 1.4 times their measured conductivities, but Cr₂O₃ at 3.4 times.", "The conductivity would be 21% higher without four-phonon scattering, and 1% lower in the relaxation-time approximation.", "Our own correction for the longest sound waves, which phono3py's mesh samples poorly, has taken 27% off the conductivity.", "The grains' walls are taken to scatter every phonon. The conductivity in grains includes 1.4 W/(m K) of tunnelling, which was calculated again with the walls' scattering added to the modes' widths.", "Tunnelling isn't calculated again for the mean values without four-phonon scattering and with one isotope of each element, but is held at 1.4 W/(m K).", "By the fitted force constants, the lowest optical mode at Γ is 76 cm⁻¹, moving the atoms mostly along c, with 46% of its kinetic energy on Cu, 29% on Mg (12% on Mg5) and 25% on O; and the lowest mode of the waves that double the cell, at the zone-boundary point q = (1, 0, 0), is 39 cm⁻¹, moving the atoms mostly along c, with 49% of its kinetic energy on Mg (15% on Mg6 and 13% on Mg2), 35% on O and 16% on Cu. Under 40 cm⁻¹ the fit can be off by tens of cm⁻¹, and can hide a weak instability. A mode can be low because its atoms are heavy, so these shares needn't show which atom is held most loosely.", "A separate calculation of its harmonic spectrum, by frozen waves, found no imaginary mode at its own wavevectors.", "The remaining notes are on the crystal's structure and ground state.", "The crystal's relaxation began in space group Immm with 26 atoms in the primitive cell, and didn't keep that symmetry.", "Against the structure on which the magnetic orders were first compared, the lowest one's relaxation strains the crystal by up to 3.4% and shifts atoms by up to 0.27 Å.", "Without a U, the gap in r²SCAN of a compound with moments on an open d shell can be several times too narrow."]}, "run_times": {"this_property": ["Drawing of randomly displaced supercells: 12 s on 4 vCPUs (AMD EPYC).", "r²SCAN single point, 20 runs (spin-polarised): from 1.9 min (312 atoms, 2 k-points) to 7.1 min (312 atoms, 12 k-points) on 16 vCPUs (AMD EPYC), summing to 83 min.", "r²SCAN single point, 2 runs (520 atoms, 2×2×2 k-mesh, spin-polarised): 7.1 to 14 min each on 32 vCPUs.", "PBEsol+U single point, 3 runs (104 atoms, spin-polarised): from 33 s (12 k-points) to 2.2 min (40 k-points) on 16 vCPUs, summing to 3.9 min.", "PBEsol+U search for the lowest filling of the orbitals (104 atoms, 4 k-points, spin-polarised, light settings): 1.8 min on 16 vCPUs (AMD EPYC).", "PBEsol+U relaxation (104 atoms, 12 k-points, spin-polarised, 6 steps): 62 s on 16 vCPUs (AMD EPYC).", "PBEsol+U single point with band energies, 2 runs (104 atoms, 40 k-points, spin-polarised): 3.4 min (bands at 38 k-points) and 4.0 min (bands at 60 k-points) on 16 vCPUs (AMD EPYC).", "PBEsol+U DFPT permittivity and Born charges with their ground state (104 atoms, 24 k-points, further k-points of its own for the field's response, spin-polarised): 23 min on 16 vCPUs (AMD EPYC).", "phono3py and FourPhonon, phonon Boltzmann transport with three-phonon scattering and randomly sampled four-phonon processes, after a fit of force constants to given forces (26 atoms, 210 three-phonon q-points): 9.1 min on 16 vCPUs (Intel Xeon).", "Together these used 46 vCPU-hours."]}}